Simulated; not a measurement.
{"formula": "WSeS", "space_group": "P-6m2", "property": "point defect", "of": {"defect": "F on S's site"}, "method": {"name": "r²SCAN+rVV10 supercell at one k-point, searched from several starting structures in PBEsol, corrected for its size, and set against HSE06's band edges", "program": "VASP 6.6.1, with our DFT code for the band edges and the permittivity, and pydefect 0.10.1 for the correction", "known_error": "Twenty donors' levels were 0.15 eV from measured ones on average, but the seven deeper than 0.1 eV were 0.4 off and the worst 1.4; formation energies were 0.5 eV off for Schottky and Frenkel pairs, nearly all in halides, and a like calculation of neutral oxygen vacancies was 0.8 eV off."}, "notes": ["Charges from +1 to −1 were calculated, in a supercell of 54 atoms whose images lie 9.7 Å apart. There, at one mean-value k-point, away from Γ, VASP relaxed nine defect structures with PBEsol, and then, with r²SCAN+rVV10, the best at each charge that the defect held. A relaxation stops, often at its first step in the second functional, once it is predicted to gain under 4 meV more in the first or 8 meV in the second, and that gain is counted. One that runs out of steps may have up to 50 meV left. The size correction (after Kumagai and Oba) uses a static permittivity of 6.0 to 14.1 by axis.", "F₂ is taken as no richer than at 1000 K and 1 bar, and all else is at 0 K.", "Only the nearest neighbours are listed, so longer bonds may be left out.", "The remaining notes are on the crystal's structure and ground state.", "With spin–orbit coupling a gap in r²SCAN+rVV10 is usually too narrow, so it needn't be nearer the real one than the gap without."], "caution": "The crystal's structure or ground state is in some doubt; see the notes after the results.", "values": {"host_band_gap_eV": 1.18, "stable_charges": [1, 0], "transition_levels": [{"charges": "+1/0", "above_valence_band_eV": 0.38, "below_conduction_band_eV": 0.8}], "formation_energy_with_fermi_level_at_valence_band_top_eV": {"+1": 1.52, "0": 1.9, "-1": 3.15}, "formation_energy_with_fermi_level_in_mid_gap_eV": 1.9, "growth_for_these_energies": {"favours_the_defect": "most", "chemical_potentials_from_elements_at_0_K_eV": {"F": -3.39, "S": -1.38}, "in_equilibrium_with": ["the phases into which the crystal would decompose, in its place", "elemental W", "solid WS₂ from the Materials Project", "solid WF₆ from the Materials Project"]}, "unpaired_electrons": {"+1": 0, "0": 1}, "capture_of_a_carrier": {"charge_before": 1, "captures": "electron", "zero_phonon_line_eV": 0.8, "relaxation_energy_eV": 0.42, "mean_phonon_energy_meV": 19, "huang_rhys_factor": 22.0, "classical_barrier_to_nonradiative_capture_eV": 0.08, "emission_peak_if_radiative_eV": 0.38, "emission_width_at_300_K_eV": 0.36}}, "structure": {"cell": {"a": 3.232, "c": 12.826}, "sites": [["W", "1a", 0, 0, 0], ["W", "1d", "1/3", "2/3", 0.5], ["Se", "2g", 0, 0, 0.3682], ["S", "2h", "1/3", "2/3", 0.1203]], "relaxed_in": "r²SCAN+rVV10", "starting_structure": "a calculated one from the Alexandria database"}, "ground_state": {"method": "r²SCAN+rVV10", "program": "our DFT code", "energy_above_hull_meV_per_atom": 13, "magnetic_order": "none"}, "notes_on_the_results": {"notes": ["Aligned by the mean electrostatic potential, HSE06's valence-band top lies 0.21 eV below r²SCAN+rVV10's, and its conduction-band bottom 0.10 eV above r²SCAN+rVV10's, whose gap is 0.87 eV with the supercell's settings. These values leave out spin–orbit coupling, which narrows the ground state's gap by 0.11 eV. Unless it is said below, a deep level stays put while those edges move, so its depth changes by that edge's shift.", "No negative state was found to be stable in the gap (though the crossing (0/−1) lies only 0.07 eV inside the conduction band).", "At a charge of +1, it has 3 W at 2.23 to 2.27 Å, where S had 3 W at 2.42 Å, and lies 0.3 Å off the site. At a charge of 0, with one unpaired electron and 75% of the atoms' spin on one W, it has 2 W at 2.15 to 2.17 Å, where S had 3 W at 2.42 Å (of which 1 W is now 2.82 Å away), and lies 0.4 Å off the site.", "These energies put the crystal 13 meV per atom above its competing phases of other formulas, which is within the functional's error, so it is taken as level with them, which narrows the chemical potentials' range or fixes them.", "At a charge of +1 the defect can capture an electron from the conduction-band bottom, which frees 0.80 eV. The atoms then move, by 3.3 amu^½ Å in mass-weighted distance, and give 0.42 eV to phonons, so the emission peaks at 0.38 eV. By the forces that set off that motion, the phonons' mean energy is 19 meV, and so the Huang–Rhys factor is 22. That makes the band 0.21 eV wide at half its height in the cold, and 0.36 eV at 300 K. The two states' parabolas cross 0.08 eV up, which is the classical barrier to capture without light. Any error in HSE06's gap passes into these energies. Stiff modes rule the phonons' mean energy, so the Huang–Rhys factor is a lower bound. In our tests in GaN, this method's emission peaks were 0.15 to 0.9 eV too low.", "The remaining notes are on the crystal's structure and ground state.", "The crystal's relaxation began in space group P3m1 with 6 atoms in the primitive cell, and ended within 0.03 Å of the higher symmetry of space group P-6m2.", "At its size, the gap in r²SCAN+rVV10 is typically 20 to 40% too narrow, by our tests, and can be under half the real one."]}, "run_times": {"this_property": ["Our DFT code, r²SCAN single point, 2 runs (6 atoms): 5 s (98 k-points) and 6 s (432 k-points) on 4 vCPUs (AMD EPYC).", "Our DFT code, r²SCAN single point with band energies, 3 runs (6 atoms): from 6 s (243 k-points, bands at 4 k-points) to 14 s (300 k-points, bands at 124 k-points) on 4 vCPUs (AMD EPYC), summing to 28 s.", "Our DFT code, HSE06 single point with band energies (6 atoms, 243 k-points, bands at 1 k-point): 45 s on 16 vCPUs (AMD EPYC).", "Our DFT code, HSE06 single point (6 atoms, 243 k-points): 25 s on 16 vCPUs (AMD EPYC).", "Our DFT code, r²SCAN DFPT Γ-point phonons, permittivity and Born charges with their ground state (6 atoms, 300 k-points, further k-points of its own for the field's response): 20 s on 16 vCPUs (AMD EPYC).", "pydefect, finite-size charge corrections, 9 runs: 2 to 3 s each on 4 vCPUs (Intel Xeon), summing to 20 s.", "Its runs, timed or not, include those on the perfect crystal, and any on an element, but not those behind its hull of competing phases."]}}